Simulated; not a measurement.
{"material": "amorphous Nb₀.₉Ga₀.₁O₂.₄ on monolayer WS₂", "family": "amorphous insulators on monolayer channels", "design": {"channel": "WS2", "host": "Nb", "guest": "Ga", "share": 0.1, "nitrogen": 0}, "what": "one periodic stack of amorphous Nb₀.₉Ga₀.₁O₂.₄ and monolayer WS₂, with two interfaces", "formula": "Ga3Nb29W12H8O81S24", "method": "A stack is periodic, with one perfect trigonal prismatic sheet of 12 formula units between the two faces of a film of the insulator. The film was melted and quenched alone by the learned potential PET-MAD, with every mass set to 25 u, and four hydrogens on each face, which extra anions balance (two H₂O in an oxide). Restraints kept it within 21 Å, the anions apart, and each hydrogen on an anion near its face. That potential, with D3's dispersion, laid the sheet on the film and set the stack's height. Then r²SCAN+rVV10 relaxed its atoms for up to about eight steps at Γ, and r²SCAN at one other k-point lined up the sheet and the film's middle by the potentials at their atoms. The insulator's edges are medians over 6 cells of the glass alone, which PET-MAD quenched and r²SCAN relaxed. They are from PBE0 with 1/ε∞ of exact exchange, in one snapshot of PET-MAD's zero-point and 300 K vibrations. The sheet is cut from the 2H crystal, as r²SCAN+rVV10 relaxes that. Its edges are the free sheet's in HSE06, each moved as spin–orbit coupling moves r²SCAN's. The code is our DFT code, but for the crystal, the spin–orbit shifts and the glass's ε∞, which are VASP's.", "check_against_measurements": {"summary": "This method failed its check, against 20 barriers for holes by photoemission on MoS₂ and WS₂ of one or more layers. A change of insulator was 1.31 eV off (root mean square), where 0.5 was allowed and predicting no change gives 1.28. The values were 1.0 eV off, and the worst, one each of TiO₂ and ZnO, 2.5 eV. Three changes of channel on silica were 0.95 eV off, against 0.57. Six conduction edges by internal photoemission were from 0.4 eV too low to 1.4 eV too high. These figures are from before hydrogen was tethered to the anions in the melt. The channel's gap, which the barrier for electrons subtracts, is unchecked, as are the density, the permittivity and the bonds.", "properties": {}}, "caveats": ["The barriers rest on the dipoles of the film's faces, which the potential and the assumed amount of hydrogen set, and the standard errors leave that out. The potential feels no long-range field, and nothing keeps a film unpolarised. So a stack's barriers are for the film's middle, between faces whose own can differ by 2 eV. An insulator that is grown on a sheet may meet it quite differently, and its screening of the sheet's gap isn't included.", "A stack has a gap if r²SCAN gives it over 0.3 eV at its one k-point. The others are averaged in, and the mean is unsound if they are the majority.", "By our own rule, a cell is partly crystallised if its cations' strongest Bragg peak is over half a perfect crystal's. Glassy ones have 0.15 to 0.4 of it, and some lie between.", "The hybrid's gaps of these glasses can miss those of real films by about 2 eV either way. Silica's is 9.9 eV against a measured 8.9 (Afanas'ev and Stesmans, 2000).", "The quick quench leaves defects in some films, such as molecules of water, or silicon with under four anions."], "this_stack": {"electron_barrier_ev": -0.191, "hole_barrier_ev": 3.51, "r2scan_gap_at_one_k_point_ev": 1.274}, "mean_of_all_stacks": {"electron_barrier_ev": -0.02, "hole_barrier_ev": 3.338, "percent_with_a_gap": 100.0}, "partly_crystallised": false, "strongest_bragg_peak_of_the_cations": 0.45, "closest_pair_across_without_hydrogen": {"atoms": "S–O", "angstrom": 2.95}, "hydrogens_on_no_anion": 0, "oxygens_with_two_or_more_hydrogens": 1, "quench_ps": 14.7, "structure_from_learned_potential": {"lattice_angstrom": [[10.97, 0.0, 0.0], [-5.485, 9.5, 0.0], [0.0, 0.0, 25.645]], "sites_fractional": [["W", 0.1317, 0.6608, 0.0624], ["S", 0.7968, 0.3265, 0.0025], ["S", 0.798, 0.3282, 0.1237], ["W", 0.2986, 0.9946, 0.0629], ["S", 0.9648, 0.6608, 0.0016], ["S", 0.9652, 0.661, 0.123], ["W", 0.1314, 0.1614, 0.0629], ["S", 0.7986, 0.8282, 0.001], ["S", 0.7977, 0.8284, 0.1225], ["W", 0.2975, 0.4943, 0.0624], ["S", 0.9655, 0.1624, 0.0021], ["S", 0.9644, 0.1615, 0.1234], ["W", 0.4649, 0.8278, 0.0627], ["S", 0.1305, 0.4941, 0.0017], ["S", 0.1316, 0.4948, 0.1235], ["W", 0.4644, 0.3277, 0.0629], ["S", 0.1323, 0.9952, 0.0018], ["S", 0.1317, 0.9946, 0.1234], ["W", 0.6312, 0.6611, 0.062], ["S", 0.2978, 0.3272, 0.0021], ["S", 0.2977, 0.3287, 0.1233], ["W", 0.798, 0.9948, 0.0622], ["S", 0.4638, 0.6606, 0.0016], ["S", 0.465, 0.6609, 0.1233], ["W", 0.6308, 0.1604, 0.0631], ["S", 0.2982, 0.8281, 0.0017], ["S", 0.2979, 0.8275, 0.1235], ["W", 0.7979, 0.4941, 0.0625], ["S", 0.465, 0.1615, 0.002], ["S", 0.4645, 0.1617, 0.124], ["W", 0.9649, 0.8279, 0.0622], ["S", 0.6311, 0.4933, 0.0018], ["S", 0.6317, 0.4954, 0.1234], ["W", 0.9647, 0.3281, 0.0627], ["S", 0.6313, 0.9951, 0.0018], ["S", 0.6321, 0.9944, 0.1237], ["O", 0.1457, 0.2738, 0.5443], ["O", 0.2805, 0.2961, 0.8037], ["O", 0.0115, 0.5998, 0.6566], ["O", 0.2071, 0.8882, 0.6063], ["O", 0.941, 0.8988, 0.6272], ["O", 0.9396, 0.808, 0.2241], ["Ga", 0.6452, 0.2668, 0.4907], ["Nb", 0.5454, 0.3582, 0.5887], ["O", 0.7045, 0.3711, 0.8177], ["O", 0.1852, 0.6637, 0.7468], ["Nb", 0.495, 0.679, 0.641], ["O", 0.9264, 0.4681, 0.9048], ["O", 0.1992, 0.0727, 0.5266], ["O", 0.8614, 0.1475, 0.3914], ["O", 0.3303, 0.8047, 0.3093], ["Nb", 0.006, 0.6385, 0.7412], ["O", 0.7919, 0.0185, 0.7105], ["O", 0.5065, 0.6417, 0.8767], ["O", 0.5597, 0.5149, 0.6285], ["O", 0.9032, 0.3265, 0.6515], ["Nb", 0.6767, 0.7026, 0.8477], ["O", 0.5936, 0.4566, 0.3516], ["Nb", 0.2628, 0.5453, 0.7292], ["O", 0.103, 0.3717, 0.2716], ["O", 0.543, 0.8175, 0.5045], ["O", 0.1953, 0.4459, 0.6351], ["O", 0.2911, 0.1301, 0.4345], ["O", 0.3164, 0.0108, 0.2419], ["O", 0.0054, 0.9777, 0.4331], ["Nb", 0.9071, 0.2325, 0.7168], ["O", 0.0214, 0.8489, 0.3216], ["O", 0.6829, 0.7454, 0.6798], ["O", 0.4679, 0.2106, 0.5216], ["O", 0.3766, 0.7173, 0.6765], ["Nb", 0.479, 0.6233, 0.5088], ["Nb", 0.1649, 0.9395, 0.4617], ["Nb", 0.9994, 0.6926, 0.3645], ["O", 0.4277, 0.4144, 0.5378], ["Nb", 0.6619, 0.6566, 0.3588], ["O", 0.1658, 0.4771, 0.3631], ["O", 0.2986, 0.9167, 0.5008], ["O", 0.0516, 0.1287, 0.8876], ["O", 0.1083, 0.3691, 0.7303], ["O", 0.6306, 0.6257, 0.7811], ["O", 0.6325, 0.8608, 0.6079], ["O", 0.0151, 0.6096, 0.2929], ["O", 0.7163, 0.4026, 0.5424], ["O", 0.7239, 0.812, 0.4061], ["O", 0.8074, 0.169, 0.8964], ["O", 0.828, 0.0933, 0.5885], ["Ga", 0.0176, 0.1345, 0.4043], ["Nb", 0.8861, 0.1021, 0.8554], ["O", 0.5572, 0.0117, 0.364], ["O", 0.16, 0.2836, 0.4405], ["O", 0.3277, 0.5584, 0.7958], ["O", 0.4033, 0.1887, 0.6145], ["O", 0.8944, 0.6453, 0.5865], ["Nb", 0.732, 0.0999, 0.3363], ["O", 0.662, 0.65, 0.4946], ["O", 0.7016, 0.1859, 0.7285], ["O", 0.9115, 0.4264, 0.7442], ["Nb", 0.0058, 0.4463, 0.3174], ["O", 0.4244, 0.3937, 0.4385], ["O", 0.9993, 0.1651, 0.6595], ["Nb", 0.6743, 0.9926, 0.5393], ["O", 0.7839, 0.9828, 0.3011], ["O", 0.6015, 0.0737, 0.2686], ["Nb", 0.343, 0.4434, 0.8544], ["Nb", 0.4292, 0.0032, 0.2971], ["O", 0.688, 0.3648, 0.6371], ["Nb", 0.2769, 0.2581, 0.4976], ["Ga", 0.845, 0.52, 0.8572], ["O", 0.7913, 0.5587, 0.7181], ["O", 0.4091, 0.6253, 0.5752], ["O", 0.7479, 0.735, 0.2979], ["O", 0.8353, 0.6661, 0.3966], ["Nb", 0.9312, 0.9374, 0.2895], ["Nb", 0.8724, 0.462, 0.6048], ["O", 0.7038, 0.1392, 0.4972], ["O", 0.965, 0.5093, 0.3824], ["O", 0.5137, 0.0095, 0.5733], ["O", 0.469, 0.6154, 0.3635], ["Nb", 0.0538, 0.3095, 0.6017], ["O", 0.9589, 0.6546, 0.8086], ["O", 0.3004, 0.3257, 0.3454], ["O", 0.3317, 0.5651, 0.4621], ["O", 0.0386, 0.8086, 0.7074], ["Nb", 0.0264, 0.7834, 0.6331], ["O", 0.0515, 0.1007, 0.3356], ["Nb", 0.3048, 0.4635, 0.3959], ["O", 0.2028, 0.3989, 0.8969], ["Nb", 0.4686, 0.2863, 0.3867], ["O", 0.5392, 0.3588, 0.7268], ["O", 0.813, 0.94, 0.5091], ["O", 0.4267, 0.5326, 0.7031], ["O", 0.4107, 0.1417, 0.3369], ["O", 0.9749, 0.4099, 0.5608], ["O", 0.8254, 0.2949, 0.3104], ["O", 0.4494, 0.3743, 0.8912], ["Nb", 0.6156, 0.5536, 0.7106], ["Nb", 0.3594, 0.0281, 0.5641], ["Nb", 0.8187, 0.9653, 0.6458], ["O", 0.9146, 0.1919, 0.7912], ["O", 0.7761, 0.8994, 0.8482], ["O", 0.1522, 0.8123, 0.4065], ["Nb", 0.705, 0.3487, 0.7471], ["O", 0.61, 0.28, 0.4228], ["Nb", 0.8308, 0.8148, 0.468], ["O", 0.7556, 0.614, 0.8834], ["O", 0.3168, 0.2791, 0.2394], ["O", 0.9877, 0.7985, 0.493], ["Nb", 0.1798, 0.2509, 0.2806], ["O", 0.0397, 0.0737, 0.2405], ["H", 0.0243, 0.8652, 0.2037], ["H", 0.3157, 0.0963, 0.232], ["H", 0.3706, 0.7608, 0.3303], ["H", 0.9471, 0.7294, 0.2377], ["H", 0.2996, 0.2201, 0.8068], ["H", 0.5493, 0.4118, 0.8942], ["H", 0.8922, 0.3679, 0.9015], ["H", 0.1166, 0.2261, 0.8996]]}, "structure_after_r2scan": {"lattice_angstrom": [[10.97, 0.0, 0.0], [-5.485, 9.5, 0.0], [0.0, 0.0, 25.645]], "sites_fractional": [["W", 0.0686, 0.6155, 0.0627], ["S", 0.735, 0.2829, 0.0019], ["S", 0.7351, 0.2825, 0.1245], ["W", 0.2364, 0.9486, 0.0623], ["S", 0.9015, 0.6159, 0.0021], ["S", 0.9018, 0.6153, 0.124], ["W", 0.0685, 0.1165, 0.0629], ["S", 0.7345, 0.7828, 0.0017], ["S", 0.7349, 0.7825, 0.1242], ["W", 0.2349, 0.4491, 0.0631], ["S", 0.9016, 0.1158, 0.0024], ["S", 0.9018, 0.1163, 0.1244], ["W", 0.4021, 0.7824, 0.0631], ["S", 0.0687, 0.4483, 0.002], ["S", 0.0685, 0.4496, 0.1244], ["W", 0.4014, 0.2824, 0.0629], ["S", 0.0682, 0.9487, 0.0016], ["S", 0.0703, 0.9494, 0.1226], ["W", 0.5681, 0.6156, 0.0631], ["S", 0.2349, 0.2828, 0.0016], ["S", 0.2343, 0.2824, 0.124], ["W", 0.7348, 0.9493, 0.0633], ["S", 0.4015, 0.6155, 0.002], ["S", 0.4017, 0.6156, 0.1245], ["W", 0.5689, 0.1161, 0.0632], ["S", 0.2357, 0.7816, 0.0013], ["S", 0.2352, 0.7821, 0.124], ["W", 0.7347, 0.4488, 0.0631], ["S", 0.403, 0.1165, 0.0015], ["S", 0.4013, 0.1159, 0.124], ["W", 0.9011, 0.7819, 0.0628], ["S", 0.5684, 0.4492, 0.0019], ["S", 0.5677, 0.4487, 0.1243], ["W", 0.9017, 0.2829, 0.0631], ["S", 0.5688, 0.9496, 0.0018], ["S", 0.5682, 0.9491, 0.1245], ["O", 0.1665, 0.2923, 0.5472], ["O", 0.2591, 0.2793, 0.7968], ["O", 0.031, 0.6182, 0.6574], ["O", 0.2311, 0.9106, 0.6057], ["O", 0.9639, 0.9181, 0.6293], ["O", 0.9634, 0.8039, 0.2254], ["Ga", 0.6682, 0.2895, 0.4895], ["Nb", 0.5691, 0.3862, 0.5861], ["O", 0.7262, 0.4063, 0.8214], ["O", 0.2029, 0.6677, 0.746], ["Nb", 0.5199, 0.6954, 0.6383], ["O", 0.9613, 0.5092, 0.9055], ["O", 0.2207, 0.0922, 0.5264], ["O", 0.9148, 0.1952, 0.3769], ["O", 0.3574, 0.8081, 0.3223], ["Nb", 0.0297, 0.6574, 0.7419], ["O", 0.7898, 0.0376, 0.7052], ["O", 0.499, 0.6199, 0.8798], ["O", 0.5836, 0.5466, 0.6185], ["O", 0.9176, 0.344, 0.6518], ["Nb", 0.6775, 0.7228, 0.8589], ["O", 0.6094, 0.4689, 0.3506], ["Nb", 0.2807, 0.5516, 0.7249], ["O", 0.1069, 0.3625, 0.2783], ["O", 0.5628, 0.8403, 0.5036], ["O", 0.2115, 0.4606, 0.6397], ["O", 0.3103, 0.1448, 0.433], ["O", 0.3233, 0.9823, 0.249], ["O", 0.0283, 1.0, 0.4343], ["Nb", 0.9159, 0.2491, 0.7194], ["O", 0.0289, 0.8378, 0.3231], ["O", 0.7075, 0.7686, 0.6802], ["O", 0.4911, 0.2337, 0.5202], ["O", 0.3998, 0.7294, 0.6755], ["Nb", 0.497, 0.6442, 0.5088], ["Nb", 0.1864, 0.9557, 0.4616], ["Nb", 0.0175, 0.6912, 0.3688], ["O", 0.4447, 0.4351, 0.5348], ["Nb", 0.6867, 0.6704, 0.3584], ["O", 0.1875, 0.4905, 0.3663], ["O", 0.3247, 0.9416, 0.5008], ["O", 0.0495, 0.1102, 0.8876], ["O", 0.117, 0.3826, 0.7315], ["O", 0.6626, 0.6718, 0.7875], ["O", 0.6586, 0.8782, 0.6045], ["O", 0.0382, 0.6072, 0.2997], ["O", 0.7396, 0.4249, 0.5415], ["O", 0.7551, 0.8342, 0.403], ["O", 0.8485, 0.2169, 0.8954], ["O", 0.8521, 0.1157, 0.5868], ["Ga", 0.0479, 0.1536, 0.4], ["Nb", 0.895, 0.1158, 0.8584], ["O", 0.5989, 0.0308, 0.3639], ["O", 0.1793, 0.2983, 0.4416], ["O", 0.3543, 0.5593, 0.7895], ["O", 0.4249, 0.2158, 0.6128], ["O", 0.918, 0.6663, 0.5871], ["Nb", 0.7621, 0.1147, 0.3276], ["O", 0.6807, 0.6734, 0.4932], ["O", 0.714, 0.2113, 0.7322], ["O", 0.9276, 0.4448, 0.7458], ["Nb", 0.0128, 0.437, 0.3241], ["O", 0.444, 0.4077, 0.4377], ["O", 0.0136, 0.1818, 0.6615], ["Nb", 0.695, 0.0134, 0.5381], ["O", 0.8261, 0.0021, 0.2945], ["O", 0.6153, 0.0625, 0.2667], ["Nb", 0.3348, 0.426, 0.8485], ["Nb", 0.4512, 0.0, 0.302], ["O", 0.7073, 0.3906, 0.6367], ["Nb", 0.2943, 0.2761, 0.4969], ["Ga", 0.8693, 0.5549, 0.8608], ["O", 0.8124, 0.5837, 0.7198], ["O", 0.4227, 0.6464, 0.5742], ["O", 0.7659, 0.7471, 0.2976], ["O", 0.8526, 0.6727, 0.3987], ["Nb", 0.9646, 0.9441, 0.287], ["Nb", 0.8921, 0.481, 0.6059], ["O", 0.7255, 0.1604, 0.4958], ["O", 0.9694, 0.5038, 0.3882], ["O", 0.5387, 0.035, 0.5738], ["O", 0.4939, 0.6362, 0.3646], ["Nb", 0.0711, 0.3271, 0.6031], ["O", 0.9825, 0.6771, 0.8084], ["O", 0.3189, 0.3349, 0.3473], ["O", 0.3503, 0.5803, 0.4623], ["O", 0.0676, 0.8292, 0.7077], ["Nb", 0.0502, 0.8042, 0.6335], ["O", 0.0854, 0.0993, 0.335], ["Nb", 0.3326, 0.482, 0.3956], ["O", 0.1905, 0.3909, 0.8865], ["Nb", 0.484, 0.2955, 0.3845], ["O", 0.5617, 0.3969, 0.7344], ["O", 0.833, 0.961, 0.5071], ["O", 0.4553, 0.5474, 0.6979], ["O", 0.4346, 0.1491, 0.3361], ["O", 0.9978, 0.4301, 0.5621], ["O", 0.8275, 0.3055, 0.304], ["O", 0.4275, 0.344, 0.8854], ["Nb", 0.6445, 0.5963, 0.7211], ["Nb", 0.3828, 0.0535, 0.5644], ["Nb", 0.8401, 0.9875, 0.6447], ["O", 0.9203, 0.1875, 0.7896], ["O", 0.7506, 0.9184, 0.8628], ["O", 0.1705, 0.8222, 0.409], ["Nb", 0.7226, 0.3768, 0.7512], ["O", 0.6261, 0.2944, 0.422], ["Nb", 0.8527, 0.835, 0.4668], ["O", 0.7795, 0.6487, 0.8865], ["O", 0.3543, 0.3241, 0.2424], ["O", 0.0089, 0.8178, 0.4929], ["Nb", 0.2051, 0.2592, 0.28], ["O", 0.0844, 0.083, 0.2394], ["H", 0.0184, 0.8536, 0.1944], ["H", 0.3237, 0.0507, 0.2252], ["H", 0.4034, 0.7641, 0.34], ["H", 0.9906, 0.736, 0.2366], ["H", 0.3027, 0.2286, 0.7825], ["H", 0.5208, 0.3566, 0.8814], ["H", 0.9342, 0.4104, 0.903], ["H", 0.1173, 0.1945, 0.9062]]}, "definitions": "The barrier for holes is the channel's valence edge less the insulator's, and that for electrons is the insulator's conduction edge less the channel's. By our own rule, the glass's valence edge passes over one filled level for every 20 anions, which in oxides usually puts it 0.2 to 0.7 eV under the highest, and with nitrogen can put it further. Its conduction edge passes over up to as many empty levels that are spread over fewer than ten atoms.", "run_times": ["r²SCAN and HSE06 on the channel in our DFT code, 2 runs (3 to 12 atoms): 22 to 28 s each on 16 vCPUs (AMD EPYC, Intel Xeon).", "melt, quench and vibrations of the glass with PET-MAD, 6 runs (102 atoms): 2,081 to 2,597 s each on 4 vCPUs (AMD EPYC).", "r²SCAN relaxation of the glass in our DFT code, 6 runs (102 atoms): 242 to 1,016 s each on 16 vCPUs (AMD EPYC, Intel Xeon).", "levels of the glass in our DFT code, once with HSE06 and twice with dielectric-dependent PBE0, 6 runs (102 atoms): 358 to 429 s each on 16 vCPUs (AMD EPYC).", "melt and quench of the film with PET-MAD, 16 runs (121 atoms): 772 to 2,103 s each on 4 vCPUs (AMD EPYC, Intel Xeon).", "relaxation of the sheet on the film with PET-MAD and D3, 16 runs (157 atoms): 383 to 589 s each on 4 vCPUs (AMD EPYC, Intel Xeon).", "r²SCAN+rVV10 relaxation of the stack in our DFT code, 16 runs (157 atoms): 59 to 190 s each on 16 vCPUs (AMD EPYC, Intel Xeon)."]}